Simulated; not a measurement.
{"formula": "CaTi2F10", "space_group": "C2", "property": "spin–orbit splittings at the band edges", "method": {"name": "r²SCAN with spin–orbit coupling", "program": "dft", "known_error": "In our tests on 11 semiconductors with no atom heavier than tellurium, r²SCAN's split-off energies were typically 5% under the measured ones (in Carrier and Wei, arXiv:cond-mat/0403409), while its gaps are usually too narrow, and its spin splittings have had only one test against measurement (Sakano et al., arXiv:1205.3005)."}, "notes": ["The bands, and so the gap, were made self-consistent with spin–orbit coupling, with no atom moved.", "Coordinates of k are in the reciprocal axes of the conventional cell.", "The remaining notes are on the crystal's structure and ground state.", "The gap of a halide in r²SCAN is typically 25 to 35% too narrow, by our tests."], "structure": {"cell": {"a": 9.067, "b": 6.547, "c": 7.738, "beta": 117.09}, "sites": [["Ca", "2a", 0, 0, 0], ["Ti", "4c", 0.0096, 0.4609, 0.258], ["F", "2a", 0, 0.3993, 0], ["F", "2b", 0, 0.5029, 0.5], ["F", "4c", 0.0189, 0.7309, 0.1954], ["F", "4c", 0.0181, 0.181, 0.7515], ["F", "4c", 0.2275, 0.44, 0.3844], ["F", "4c", 0.2238, 0.4902, 0.862]], "relaxed_in": "r²SCAN", "starting_structure": "a calculated one from the Materials Project"}, "values": {"r²SCAN_gap_without_the_coupling_eV": 4.89, "r²SCAN_gap_with_the_coupling_eV": 4.89, "valence_top_at": "Γ", "conduction_bottom_at": "near k = (0.33, 0.5, 0)", "valence_spin_splitting_meV": 0, "valence_spin_splitting_coefficient_α_eV_Å": "under 0.05", "conduction_spin_splitting_meV": 0, "conduction_spin_splitting_coefficient_α_eV_Å": "under 0.05"}, "ground_state": {"method": "r²SCAN", "program": "dft", "energy_above_hull_meV_per_atom": 38, "magnetic_order": "none"}, "notes_on_the_results": {"notes": ["Without the coupling, neither edge is a threefold level that lies clear of the other bands, so no split-off energy is given.", "Spins at the valence edge: the band's two branches lie within 1 meV of each other. Near Γ they have no splitting that is linear in k, or one with a coefficient under 0.05 eV Å.", "Spins at the conduction edge: the band's two branches lie within 1 meV of each other. Near the zone-boundary point k = (0.5, 0.5, 0) they have no splitting that is linear in k, or one with a coefficient under 0.05 eV Å. The fit gives about 0.016, which is too small to be resolved here.", "The remaining notes are on the crystal's structure and ground state.", "The crystal lies 38 meV per atom above another structure of this formula, one from our own calculations in space group Pban."]}, "run_times": {"this_property": ["r²SCAN+SOC single point with band energies (13 atoms, 48 k-points, with a search for the band edges over many further k-points): 31 s on 16 vCPUs (AMD EPYC)."]}}